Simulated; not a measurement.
{"formula": "La3Ni", "space_group": "Pnma", "property": "relaxed structure and ground state", "method": {"name": "BEEF-vdW", "program": "VASP 6.6.1", "in_general": "The crystal is relaxed with density functional theory in VASP, a plane-wave PAW code, using BEEF-vdW, a nonlocal van der Waals functional that was trained on molecules, solids and surfaces, with spin. DFT starts from a learned potential's guess (PET-MAD or PET-OMat) where that lies near the starting structure, and from the starting structure too where the guess goes far. A few collinear magnetic orders are tried wherever a moment survives, and the relaxation keeps the starting symmetry unless such an order lowers it. All this is at 0 K, for perfectly ordered crystals, without zero-point energy, spin–orbit coupling or a Hubbard U. VASP gives the energies, forces and stresses, and our own optimiser moves the atoms and the cell, with the stress corrected for the finite cutoff."}, "structure": {"cell": {"a": 7.225, "b": 10.276, "c": 6.635}, "sites": [["La", "4c", 0.032, 0.25, 0.1483], ["La", "8d", 0.1723, 0.0669, 0.6709], ["Ni", "4c", 0.3791, 0.25, 0.9252]], "relaxed_in": "BEEF-vdW", "starting_structure": "a calculated one from the Materials Project", "before_relaxation": {"space_group": "Pnma", "cell": {"a": 7.111, "b": 10.253, "c": 6.682}, "sites": [["La", "4c", 0.0423, 0.25, 0.1447], ["La", "8d", 0.1628, 0.0697, 0.6754], ["Ni", "4c", 0.3789, 0.25, 0.9331]]}}, "values": {"volume_Å3_per_atom": 30.79, "density_g_per_cm3": 6.41, "formation_energy_eV_per_atom": -0.204, "band_gap_eV": 0.0, "magnetic_order": "none"}, "notes_on_the_results": {"notes": ["Relaxed La₃Ni: space group Pnma, 16 atoms in the primitive cell, 30.79 Å³ per atom, 6.41 g/cm³", "Neighbours: La1 has 2 Ni at 2.91 and 3.04 Å (142° apart) and 10 La at 3.77 to 3.90 Å. La2 has 3 Ni (1 at 2.90, 1 at 2.94 and 1 at 3.66 Å, the nearest two 95° apart) and 10 La at 3.64 to 3.90 Å. Ni has 8 La (6 at 2.90 to 3.04 and 2 at 3.66 Å).", "Formation energy: −0.204 eV per atom, from double hcp La (space group P6_3/mmc) and ferromagnetic fcc Ni (space group Fm-3m).", "Magnetism: no moments. No lower state came from starting with parallel or opposed spins.", "Band gap (BEEF-vdW): none, so it is a metal. The density of states at the Fermi level, averaged over about 0.1 eV, is 1.20 per eV per atom."]}, "run_times": {"this_calculation": ["VASP, BEEF-vdW single point, 11 runs (16 atoms): from 4.7 min (12 k-points, spin-polarised, light settings) to 2.5 h (75 k-points, spin-polarised, light settings) on 32 vCPUs, summing to 4.6 h.", "The learned potential PET-OMat, finite-difference Hessian to precondition DFT's relaxation (16 atoms): 8 s on 4 vCPUs (AMD EPYC).", "VASP, BEEF-vdW relaxation (16 atoms, 54 k-points, 8 steps): 63 min on 32 vCPUs (AMD EPYC).", "VASP, BEEF-vdW single point with band energies (16 atoms, 96 k-points, bands at 72 k-points): 33 min on 32 vCPUs (AMD EPYC).", "Together these used 200 vCPU-hours."]}}